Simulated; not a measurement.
{"formula": "Sr2Ir4Ga3Sn", "space_group": "P-4m2", "property": "Bader charges", "method": {"name": "r²SCAN, with Bader's analysis of the density", "program": "our DFT code", "known_error": "In our tests on over 100 crystals, our DFT code's and VASP's mean charges of an element differed by 0.01 e in the median, and by about 0.3 e at most, in perchlorates, where our DFT code's match a calculation with all the electrons."}, "notes": ["Sites are numbered by element in the order of the structure's list, and are given only where an element's atoms differ by 0.05 e or more.", "A Bader charge is not an oxidation state: in a salt it's usually smaller, and in an alloy it also counts how the atoms share the space.", "Our own script averages the atoms' charges, and gives any maximum of the density on a bond between two like atoms of a non-metal or metalloid to those atoms.", "Electrons between the atoms, as in an electride, count as an atom's unless the density has a maximum there.", "The values leave out spin–orbit coupling."], "values": {"mean_charges_e": {"Sr": 1.42, "Ir": -1.22, "Ga": 0.46, "Sn": 0.65}, "charges_of_unlike_sites_e": {"Ir1": -0.99, "Ir2": -0.99, "Ir3": -1.44, "Ga1": 0.5, "Ga2": 0.44}, "mean_basin_volumes_Å3": {"Sr": 17.5, "Ir": 25.3, "Ga": 14.4, "Sn": 18.9}}, "structure": {"cell": {"a": 4.36, "c": 10.42}, "sites": [["Sr", "2g", 0, 0.5, 0.234], ["Ir", "1a", 0, 0, 0], ["Ir", "1b", 0.5, 0.5, 0], ["Ir", "2g", 0, 0.5, 0.636], ["Ga", "1c", 0.5, 0.5, 0.5], ["Ga", "2g", 0, 0.5, 0.881], ["Sn", "1d", 0, 0, 0.5]], "relaxed_in": "r²SCAN", "starting_structure": "a calculated one from the Alexandria database"}, "ground_state": {"method": "r²SCAN", "program": "our DFT code", "energy_above_hull_meV_per_atom": 53, "magnetic_order": "none"}, "run_times": {"this_property": ["Our DFT code, r²SCAN single point with Bader charges (10 atoms, 432 k-points): 46 s on 4 vCPUs (AMD EPYC)."]}}